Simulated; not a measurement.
{"material": "amorphous Si₇₄H₂₆ at 2.272 g/cm³", "nominal_atomic_percent": {"H": 26.0, "Si": 74.0}, "how_its_cells_were_made": "Learned potentials (NEPs) cooled 6 melts of about 123 atoms (starting temperature 1900 to 2000 K) at 4.1 to 280 K/ps, at the stated density. Of several coolings of each, the amorphous one of lowest energy was annealed by the learned potential PET-MAD. The amorphous ones were 6 from NEP89. VASP, in r²SCAN+rVV10 without spin, then relaxed each glass's atoms at 0 K. Springs hindered gas molecules from forming while it was hot. The density is an input. So fast a quench leaves far more dangling bonds than a real film has, and the composition may really crystallise or unmix.", "cells": 6, "density": {"method": "It's an input.", "g_per_cm3": 2.27}, "pressure": {"method": "The static pressure at that density, in r²SCAN+rVV10 by our DFT code.", "known_error": "It was within 1.5 GPa of VASP's in 19 films. It depends on the quench, and isn't a prediction of a deposited film's stress.", "gpa": 5.8}, "thermal_conductivity": {"method": "Calculated by the harmonic theory of Allen and Feldman, in r²SCAN+rVV10 without spin, by our plane-wave PAW DFT code. That relaxed each cell's atoms again at its volume, to 0.003 eV/Å, and found its force constants by perturbation theory, at 500 eV and the k-point (¼, ¼, ¼). They were interpolated to 4×4×4 wavevectors, with the long-ranged forces of the Born charges. Those forces are left out in cells 1, 3, 4, 5 and 6, where the filled and empty levels at that k-point, which may be a defect's, lie within 0.5 eV, and the levels there are smeared by 0.05 eV. A mode's diffusivity sums its couplings to the others by the heat flux, and we gave that sum's delta function a Gaussian's standard deviation of 1.1 to 1.2 meV, which is four spacings of the lower half of the modes. The modes have Bose–Einstein statistics, and the structure is frozen at every temperature. Anharmonicity, the long free paths of sound waves, any electrons' heat and a film's interfaces are left out.", "known_error": "It failed its check, and can read far too low. For 17 films of silicon nitride, silicon and carbon at room temperature, it gave a median 0.7 of the measured value, and 0.4 to 1.0 for eight in ten. It told them apart no better than one constant does. Hydrogenated silicon came out at a third of the measured value, and a bulk diamond-like carbon at under a tenth. Three carbon films read 0.8 to 1.5 at room temperature, and 0.4 to 0.9 at 100 K.", "numerical_tests": "In tests on ten networks' cells, more k-points moved the value at 300 K by 1% or less, and the Born charges' forces by up to 3%. Twice the atoms raised silicon's by 11%. VASP's force constants, with our own sum, agreed within about 1% in one cell.", "cautions": ["Some of these results are doubtful; see the notes after them."], "at_300_k_w_per_m_k": 0.595, "its_standard_error_over_the_cells": 0.01, "by_cell_at_300_k_w_per_m_k": {"1": 0.635, "2": 0.614, "3": 0.568, "4": 0.561, "5": 0.597, "6": 0.593}, "thermal_diffusivity_at_300_k_mm2_per_s": 0.325, "by_temperature_w_per_m_k": {"100 K": 0.362, "150 K": 0.465, "200 K": 0.528, "250 K": 0.568, "300 K": 0.595, "400 K": 0.625, "500 K": 0.641, "600 K": 0.651}, "notes_on_the_results": {"cautions": ["In cells 1, 2, 3, 4 and 6, halving or doubling the Gaussian changes the value at 100 K by 10 to 15%."]}}, "minimum_thermal_conductivity": {"method": "Cahill and Pohl's formula, for comparison, with the speeds of sound from Voigt's averages of VASP's r²SCAN+rVV10 elastic constants. For those a learned potential proposed how the ions follow a strain.", "known_error": "For 17 films, the value at 300 K was a median 0.75 of the measured one, and 0.55 to 1.5 for eight in ten. It told them apart no better than one constant does.", "longitudinal_and_transverse_speeds_km_per_s": [7.32, 4.09], "at_300_k_w_per_m_k": 1.1, "at_high_temperature_w_per_m_k": 1.4}, "thermodynamics": {"method": "Our harmonic sums over the same r²SCAN+rVV10 modes of our DFT code, at constant volume.", "known_error": "They weren't checked against measurements. They leave out anharmonicity, expansion, the glass transition and the configurational entropy.", "heat_capacity_j_per_g_k": {"100 K": 0.308, "150 K": 0.477, "200 K": 0.619, "250 K": 0.727, "300 K": 0.806, "400 K": 0.908, "500 K": 0.969, "600 K": 1.01}, "vibrational_entropy_at_300_k_j_per_k_and_mole_of_atoms": 16.7, "zero_point_energy_mev_per_atom": 99.3}, "vibrations": {"method": "Our sums over the same harmonic r²SCAN+rVV10 modes and Allen–Feldman diffusivities of our DFT code, with the cells pooled. A participation ratio is 1 where all atoms share a mode's energy equally.", "known_error": "They weren't checked against measurements. In four cells of various glasses, VASP's wavenumbers agreed within about 5 cm⁻¹ (root mean square). So small a cell describes the lowest band poorly, and overstates a localised mode's participation ratio.", "columns": ["per cent of the modes", "their mean diffusivity in mm²/s", "per cent of the conductivity at 300 K", "their mean participation ratio at Γ", "per cent of the infrared intensity at Γ, by the Born charges of cell 2"], "by_wavenumber_per_cm": {"0 to 100": [4.9, 1.009, 22.2, 0.4, 0.1], "100 to 200": [21.8, 0.462, 43.8, 0.43, 1.3], "200 to 300": [7.9, 0.355, 11.3, 0.31, 1.2], "300 to 400": [10.3, 0.279, 10.3, 0.35, 1.1], "400 to 500": [18.7, 0.141, 8.2, 0.34, 3.3], "500 to 600": [15.3, 0.074, 3.0, 0.22, 9.9], "600 to 700": [7.7, 0.06, 1.0, 0.07, 34.4], "700 to 800": [3.0, 0.026, 0.1, 0.04, 12.6], "800 to 900": [0.9, 0.007, 0.0, 0.04, 4.5], "900 to 1000": [0.7, 0.002, 0.0, 0.03, 1.2], "1000 to 1100": [0.1, 0.0, 0.0, 0.01, 0.0], "1900 to 2000": [0.2, 0.0, 0.0, 0.01, 0.0], "2000 to 2100": [0.9, 0.001, 0.0, 0.01, 5.0], "2100 to 2200": [5.1, 0.003, 0.0, 0.01, 23.6], "2200 to 2300": [2.3, 0.004, 0.0, 0.02, 1.8]}}, "run_times": ["r²SCAN+rVV10 relaxation, perturbation theory and Allen–Feldman sums in our DFT code, 5 runs (123 atoms): 1,192 to 1,700 s each on 16 vCPUs (AMD EPYC).", "r²SCAN+rVV10 relaxation, perturbation theory with a field and Allen–Feldman sums in our DFT code (123 atoms): 1,635 s on 16 vCPUs (AMD EPYC)."]}